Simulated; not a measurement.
{"formula": "Cu2CoSnSe4", "space_group": "I-42m", "property": "band gap", "method": {"name": "HSE06, without phonons or spin–orbit coupling, but for the values that name the coupling", "program": "dft", "known_error": "In our tests on 44 magnetic insulators of 3d metals, HSE06 missed the measured gap, mostly an edge of absorption, by 0.7 eV on average, and was usually too wide."}, "notes": ["Whether the gap is direct is judged in the zone of the magnetic cell, which is twice as large as the crystal's primitive cell and folds its bands.", "HSE06 can open a false gap in a magnetic chalcogenide, pnictide or intermetallic compound of V, Cr, Fe, Co or Ni that is really a metal, or make a real gap far too wide: in one of our tests three times the measured one.", "That is with the moments along c, and is only an estimate, since a magnet's band edges may be other states in the two methods.", "The remaining notes are on the crystal's structure and ground state.", "r²SCAN can choose the wrong magnetic order, or give one to a crystal that really has none."], "structure": {"cell": {"a": 5.666, "c": 11.282}, "sites": [["Cu", "4d", 0, 0.5, 0.25], ["Co", "2a", 0, 0, 0], ["Sn", "2b", 0, 0, 0.5], ["Se", "8i", 0.2359, 0.2359, 0.1328]], "relaxed_in": "r²SCAN", "starting_structure": "a measured one from the Crystallography Open Database"}, "values": {"band_gap_eV": 1.04, "gap_type": "indirect, but nearly direct", "least_direct_gap_eV": 1.07, "band_gap_with_spin_orbit_eV": 1.02}, "ground_state": {"method": "r²SCAN", "program": "dft", "energy_above_hull_meV_per_atom": 0, "band_gap_eV": 0.38, "band_gap_with_spin_orbit_eV": 0.36, "magnetic_order": "antiferromagnetic"}, "notes_on_the_results": {"notes": ["The gap with spin–orbit coupling is HSE06's, less the 0.02 eV that the coupling takes from the gap in r²SCAN on this structure."]}, "run_times": {"this_property": ["HSE06 single point with band energies (16 atoms, 25 k-points, bands at 6 k-points, spin-polarised): 9.0 min on 16 vCPUs (Intel Xeon)."]}}